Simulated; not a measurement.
{"formula": "ZnFeF5·2H2O", "space_group": "Imma", "property": "orbital make-up of the electronic states", "method": {"name": "r²SCAN+U (U = 2.5 eV on Fe), with Löwdin's projections of the states", "program": "our DFT code", "known_error": "In our tests on eleven compounds of Cr to Ni, VASP's U, which acts on other orbitals than our DFT code's, gave the d states 1 to 9 points more of the valence edge, in one made the lowest empty state another band's, and moved the d states' centre up by up to 0.4 eV and the anion's p down by up to 0.6 in the five where those were compared, while another choice of orbitals often changes a share by 10 to 60% of itself."}, "notes": ["Our DFT code projects the states on free atoms' orbitals, made orthogonal by Löwdin's method, and our own script averages over energy, so counts and shares are approximate.", "A shell's centre is the mean energy of the middle 80% of its filled states, over all its element's atoms, and its marks are the means around their 10% and 90% points. Its count includes its share of the bonds, so a formally empty shell has one too.", "What a shell has below the lowest energy that is counted, as in the 2s bands of N, O and F, is left out, so its count can be short.", "In our tests against measurement (in arXiv:1505.05245 and arXiv:2007.11150), r²SCAN put the d states of Zn and Cd 1.6 to 3.2 eV too high.", "Energies are from the valence-band top, and states are counted down to −12 eV, or −17 for Zn 3d. A shell may have gaps between its marks, so its centre is a mean and needn't be a level. Weight in a distant band can pull a mark far out, and the centre too.", "The U lowers the filled states of the shell that it acts on and raises the empty ones, so these figures depend on its size.", "The shares of the highest filled and the lowest empty state are means over any states that are degenerate with them. Those within 0.3 eV can differ, since a flatter band nearby can outweigh that state.", "The rest of the states lies in shells that aren't named, such as most elements' outer s, or in no orbital, as between the atoms. Most metals' empty p shells aren't projected on, so their neighbours' counts and shares take in part of that weight.", "The remaining notes are on the crystal's structure and ground state.", "A measured crystal that otherwise matches it is reported with a distortion to a lower symmetry, which the calculated one lacks.", "In our tests on five chlorides and bromides, the gap in r²SCAN with a U was up to 1.5 eV too narrow. We have tested no fluoride, whose gap may be several eV too narrow.", "r²SCAN+U can choose the wrong magnetic order, or give one to a crystal that really has none."], "structure": {"cell": {"a": 7.489, "b": 10.811, "c": 6.45}, "sites": [["Zn", "4a", 0, 0, 0], ["Fe", "4c", 0.25, 0.25, 0.25], ["O", "8h", 0, 0.0565, 0.7012], ["H", "16j", 0.1044, 0.0836, 0.6239], ["F", "4e", 0, 0.25, 0.3334], ["F", "16j", 0.2058, 0.1233, 0.0451]], "relaxed_in": "r²SCAN+U (U = 2.5 eV on Fe)", "starting_structure": "a measured one from the Crystallography Open Database"}, "values": {"filled_shells": {"Zn 3d": {"electrons_per_atom": 10.0, "centre_eV": -2.95, "lower_mark_eV": -4.7, "upper_mark_eV": -0.9}, "Fe 3d": {"electrons_per_atom": 5.5, "centre_eV": -5.59, "lower_mark_eV": -7.0, "upper_mark_eV": -1.8}, "O 2p": {"electrons_per_atom": 5.1, "centre_eV": -3.46, "lower_mark_eV": -6.9, "upper_mark_eV": -0.4}, "H 1s": {"electrons_per_atom": 0.3, "centre_eV": -6.51, "lower_mark_eV": -7.1, "upper_mark_eV": -4.0}, "F 2p": {"electrons_per_atom": 5.7, "centre_eV": -2.81, "lower_mark_eV": -5.2, "upper_mark_eV": -1.2}}, "shares_within_0.3_eV_of_the_valence_band_top_percent": {"O 2p": 57, "F 2p": 21, "Zn 3d": 15, "Fe 3d": 4, "the rest": 2}, "shares_within_0.3_eV_of_the_conduction_band_bottom_percent": {"Fe 3d": 92, "F 2p": 7, "the rest": 1}, "shares_of_the_highest_filled_state_percent": {"O 2p": 46, "F 2p": 28, "Zn 3d": 17, "Fe 3d": 6, "the rest": 1}, "shares_of_the_lowest_empty_state_percent": {"Fe 3d": 93, "F 2p": 6, "the rest": 1}}, "ground_state": {"method": "r²SCAN+U", "program": "our DFT code", "energy_above_hull_meV_per_atom": 0, "magnetic_order": "antiferromagnetic"}, "notes_on_the_results": {"notes": ["The remaining notes are on the crystal's structure and ground state.", "The crystal's relaxation began in space group Imm2 with 26 atoms in the primitive cell, and ended within 0.03 Å of the higher symmetry of space group Imma."]}, "run_times": {"this_property": ["Our DFT code, r²SCAN+U single point with density of states (26 atoms, 5×5×5 k-mesh, 12×12×12 k-mesh for the density of states, spin-polarised): 11 min on 16 vCPUs (AMD EPYC)."]}}